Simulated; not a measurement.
{"formula": "GaSe", "space_group": "R-3m", "property": "band gap", "method": {"name": "HSE06, without phonons or spin–orbit coupling, but for the values that name the coupling", "program": "dft", "known_error": "In our tests on 150 semiconductors to which it gave 1 to 4 eV, HSE06 missed the measured gap by 0.3 eV on average, and was up to about 1 eV too narrow in ionic ones."}, "notes": ["Coordinates of k are in the reciprocal axes of the conventional cell."], "structure": {"cell": {"a": 3.765, "c": 24.049}, "sites": [["Ga", "6c", 0, 0, 0.0504], ["Se", "6c", 0, 0, 0.235]], "relaxed_in": "r²SCAN+rVV10", "starting_structure": "a calculated one from the Alexandria database"}, "values": {"band_gap_eV": 1.7, "gap_type": "direct", "valence_top_at": "zone-boundary point k = (0, 0, 1.5)", "conduction_bottom_at": "zone-boundary point k = (0, 0, 1.5)", "least_direct_gap_eV": 1.7, "band_gap_with_spin_orbit_eV": 1.68}, "measured": ["Measured on GaSe (P-6m2): band gap 2.1 eV (10 K, indirect gap).", "Measured on GaSe (phase not stated): band gap 2.02 eV (298 K).", "Measured on GaSe (epsilon (2H) layered polytype, P-6m2): band gap 1.95 eV (optical absorption).", "Measured on GaSe (P-6m2): smallest direct gap 2.13 eV (10 K, quoted from Cingolani 1988).", "Measured on GaSe (phase not stated): smallest direct gap 2.02 eV (single crystal, 298 K)."], "ground_state": {"method": "r²SCAN+rVV10", "program": "dft", "energy_above_hull_meV_per_atom": 0, "band_gap_eV": 1.29, "magnetic_order": "none"}, "notes_on_the_results": {"notes": ["The gap with spin–orbit coupling is HSE06's, less the 0.02 eV that the coupling takes from the gap in r²SCAN on this structure."]}, "run_times": {"this_property": ["HSE06 single point with band energies (4 atoms, 196 k-points, bands at 4 k-points): 18 s on 16 vCPUs (AMD EPYC).", "r²SCAN single point, 2 runs (4 atoms): 4 s (100 k-points) and 6 s (400 k-points) on 4 vCPUs (AMD EPYC).", "r²SCAN single point with band energies, 2 runs (4 atoms, 100 k-points): 6 s (bands at 80 k-points) and 6 s (bands at 7 k-points) on 4 vCPUs (AMD EPYC).", "r²SCAN+SOC single point with band energies (4 atoms, 100 k-points, with a search for the band edges over many further k-points): 6 s on 16 vCPUs (AMD EPYC).", "Together these used 7.9 vCPU-minutes.", "Of these, the runs added for a study of the band edges with spin–orbit coupling (methods run: r²SCAN, r²SCAN+SOC) used 3.1 vCPU-minutes.", "A calculation may also rest on runs that weren't added for it."]}}